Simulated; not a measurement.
{"formula": "Sr2Mg6RhIr", "space_group": "Fm-3m", "property": "Mössbauer parameters", "of": {"nucleus": "193Ir"}, "method": {"name": "r²SCAN", "program": "dft", "known_error": "In our tests its isomer shifts missed 7 measured ones by 0.12 mm/s on average, of a range of 2.5, but none was in an alloy."}, "notes": ["The parameters are for atoms at rest. They are calculated with harder PAW data than usual. Velocities are for the γ ray of 73 keV.", "The isomer shift is against Ir metal, from the density at the nucleus by a straight line that is fitted to the measured shifts of 7 sites. So few sites make the known error itself unsure, and five of them are complex ions, which we calculated in salts of our own choice.", "The values leave out spin–orbit coupling."], "structure": {"cell": {"a": 10.105}, "sites": [["Sr", "8c", 0.25, 0.25, 0.25], ["Mg", "24e", 0.2492, 0, 0], ["Rh", "4a", 0, 0, 0], ["Ir", "4b", 0.5, 0.5, 0.5]], "relaxed_in": "r²SCAN", "starting_structure": "a calculated one from the Alexandria database"}, "values": {"sites": {"Ir": {"isomer_shift_mm_per_s": 1.01, "quadrupole_splitting_mm_per_s": 0}}}, "ground_state": {"method": "r²SCAN", "program": "dft", "energy_above_hull_meV_per_atom": 36, "magnetic_order": "none"}, "notes_on_the_results": {"notes": ["By Löwdin's projections, Ir's d orbitals hold 8.82 electrons. These counts move charge from anions to cations, so they compare only between sites with like neighbours, and to about 0.03 electron."]}, "run_times": {"this_property": ["r²SCAN single point with electric field gradients (10 atoms, 12×12×12 k-mesh, 800 eV cutoff): 25 s on 16 vCPUs (AMD EPYC).", "r²SCAN single point with electric field gradients (10 atoms, 9×9×9 k-mesh, 800 eV cutoff): 47 s on 4 vCPUs (AMD EPYC).", "r²SCAN single point (10 atoms, 7×7×7 k-mesh): 14 s on 4 vCPUs (AMD EPYC).", "Together these used 11 vCPU-minutes."]}}